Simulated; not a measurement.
{"formula": "CaAl", "space_group": "Pbcm", "property": "optical response and colour of a metal", "method": {"name": "r²SCAN", "program": "dft", "known_error": "In our tests on 21 metals, its reflectance near 633 nm missed the measured one by 4 percentage points in the median, but by 19 to 28 in copper, TiN and AuAl₂, and in an earlier test by 38 in VN."}, "notes": ["The spectrum is that of independent particles, without local fields or spin–orbit coupling. The free electrons' damping isn't calculated, but taken as 0.1 eV. The transitions between bands are smeared by 0.1 eV, and their lifetimes, which would smooth peaks and dips, are left out.", "A reflectance is a flat surface's at normal incidence, and the colour is that of its mirror reflection in daylight. They and ε are means over polarisations. The film is free-standing and has that mean ε, and the sunlight is AM1.5G. The sphere is far smaller than the wavelength, and a value for a range is a mean over photon energy.", "The lowest plasmon is taken as the first energy at which ε₁ rises through zero with an ε₂ under 2, or under 5 if that zero is sharp. The strongest peak of energy loss can lie far higher. Over 8 eV ε₁ often grazes zero, so the plasmon can be many eV wide, and another zero could have counted. Its energy hasn't been tested against measurement."], "structure": {"cell": {"a": 6.07, "b": 11.888, "c": 5.746}, "sites": [["Ca", "4d", 0.1009, 0.166, 0.25], ["Ca", "4d", 0.3411, 0.4812, 0.25], ["Al", "4c", 0.5921, 0.25, 0], ["Al", "4d", 0.1652, 0.8979, 0.25]], "relaxed_in": "r²SCAN", "starting_structure": "a calculated one from the Alexandria database"}, "values": {"unscreened_plasma_energy_of_free_electrons_eV": 2.54, "least_unscreened_plasma_energy_over_polarisations_eV": 2.02, "polarisation_of_plasmon_and_onset": "along b", "lowest_plasmon_eV": 11.78, "interband_onset_eV": null, "reflectance_percent": {"450 nm": 54, "550 nm": 56, "633 nm": 60, "650 nm": 60}, "permittivity_at_633_nm": {"ε1": -6.0, "ε2": 17}, "interband_ε2": {"0.5 eV": 61, "0.75 eV": 48, "1 eV": 35, "1.25 eV": 27, "1.5 eV": 24, "2 eV": 16, "3 eV": 9.0, "5 eV": 4.7}, "plasmonic_quality_−ε1/ε2_at_633_nm": 0.34, "colour_CIELAB": {"L*": 80, "a*": 1, "b*": 3, "C*": 3}, "sunlight_absorbed_by_an_opaque_piece_percent": 40, "daylight_through_a_10_nm_film_percent": 29, "width_of_hyperbolic_range_eV": 0.0, "absorption_of_a_small_sphere_in_water_um2_per_um3": {"400 to 700 nm": 22, "700 to 1350 nm": 5.1}, "mean_interband_ε2_from_800_to_2500_nm": 38}, "ground_state": {"method": "r²SCAN", "program": "dft", "energy_above_hull_meV_per_atom": 14, "magnetic_order": "none"}, "notes_on_the_results": {"notes": ["The free electrons' plasma energy is 2.54 eV (2.0 along a, 2.8 along b and 2.7 along c). The plasmon is given for light polarised along b, where the crystal conducts best. That polarisation's ε₁ first rises through zero at 0.79 eV, but with an ε₂ of 29 that is too damped to count as a plasmon. The lowest zero that is sharp, or has little loss, is the plasmon at 11.78 eV.", "For light polarised along b, the ε₂ of the transitions between bands is already over 1 at 0.3 eV, the lowest energy that is looked at, so no onset is given. A clear window, in which it stays under 1 just above the plasmon, is looked for only where the plasmon lies under 5 eV.", "At 633 nm, depending on the polarisation, it reflects 57% along a, 62% along b and 60% along c, a contrast of 5 points.", "The absorption of a small sphere of it in water has no strong, clear peak between 0.5 and 5 eV, but rises to 113 μm² per μm³ by 5 eV. The sphere's plasmon needs ε₁ near −3.5 and a small ε₂.", "From 0.34 eV to 1.68 eV, ε₁ is negative for one polarisation and positive for another. But to count as hyperbolic it has to be larger in size than ε₂ in both, and no such range is 0.05 eV wide. Within that stretch it comes nearest at 1.44 eV, where ε is 9.0 + 23i along a, 0.54 + 23i along b and −18 + 24i along c.", "The remaining notes are on the crystal's structure and ground state.", "Another structure of this formula, one built by analogy with a form of EuAl, in space group Pmmn, lies 14 meV per atom below the crystal."]}, "run_times": {"this_property": ["r²SCAN single point with independent-particle optics (16 atoms, 144 k-points, 72-point k-mesh for the optics, 208 bands, k·p interpolation between the k-points): 3.4 min on 4 vCPUs (Intel Xeon)."]}}